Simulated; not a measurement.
{"reaction": "B(OiPr)3 + HF → BF(OiPr)2 + iPrOH", "what": "Exchange of OiPr in triisopropoxyborane with HF, in the gas", "ligands": {"OiPr": "isopropoxo"}, "about": "Each species is calculated as one uncharged molecule in vacuum, in its lowest form found, whatever its form in a real solid, liquid or vapour. Molecules are chosen to fill series, and some have never been made.", "series": ["Exchange of OiPr in M(OiPr)3 with HF, in the gas", "Exchange of X in BX3 with HF, in the gas", "Exchange of OiPr in B(OiPr)3 with a co-reactant, in the gas"], "method": {"program": "The DFT code, in Gaussian basis sets, with all electrons and scalar relativity (X2C).", "structures": "Shapes, conformers and spins were searched with the learned potential OrbMol-v2. The lowest few of each spin were then relaxed in PBE0-D3(BJ), which also gave the harmonic vibrations. That used x2c-TZVPPall on C and H, and the energies' basis on other atoms.", "energies": "Single points on those structures, each with a search for lower electronic states, in x2c-TZVPPall (quadruple zeta from K on) with added diffuse functions, and with no counterpoise correction. Open shells are unrestricted, and so is a singlet where that lowers it. Each species has the spin that is lowest in ωB97M-V, which is the main method. ωB97M(2) is a double hybrid.", "CCSD(T)": "On restricted Hartree–Fock orbitals, in x2c-TZVPPall, plus MP2's change on going to x2c-QZVPPall with added diffuse functions. Hf to Hg instead have cc-pwCVTZ-PP and cc-pwCVQZ-PP, with core potentials. The valence is correlated, with any shells just under it, and the rest is frozen. It isn't extrapolated to a complete basis.", "thermal_terms": "An ideal gas at 1 bar, of rigid rotors with PBE0-D3(BJ)'s unscaled harmonic vibrations. The entropy of modes under about 100 cm⁻¹ is damped by Grimme's formula. Only one conformer counts, so entropies and free energies of floppy molecules are rough. All the methods share these terms, and the spin–orbit shift.", "charges_and_bond_orders": "Intrinsic charges and spin populations come from the DFT code's own form of intrinsic atomic orbitals, and bond orders are Wiberg–Mayer indices in similar orbitals.", "spin_orbit_coupling": "Only degenerate radicals' first-order lowering is counted, from their PBE0 orbitals, or for a free atom from the DFT code's built-in PBE atom."}, "check_against_measurements": "This reaction counts as unchecked, as the check had too few cases like it. On 30 measured exchange enthalpies (nearly all the mean, per ligand, of replacing all of a centre's halides, methyls or hydrides with HF or water), ωB97M-V is off by a mean of 5 kJ/mol (11%), and passes the marks that were set beforehand.", "check_of_the_search": "Of 139 random reactions that were searched again, with 2.5 times the effort and other random starts, 0 of 263 species and 2 of 32 saddles came out over 4 kJ/mol lower. The largest fall in a barrier was 41 kJ/mol (13%). The reaction enthalpies moved by a mean of 0.1 kJ/mol (0.04%). That leaves out 1 whose repeat hadn't ended.", "products_less_reactants": {"enthalpy_at_298_K_kJ_per_mol": {"ωB97M-V": -10.1, "PBE0-D3(BJ)": -11.2, "r²SCAN-D4": -14.4, "ωB97M(2)": -8.6, "CCSD(T)": -6.8}, "agreement": "The 5 values agree on its sign. They span 8 kJ/mol, or 75% of ωB97M-V's.", "its_parts_kJ_per_mol": {"ωB97M-V electronic energy": -12.1, "spin–orbit shift": 0.0, "PBE0-D3(BJ) zero-point energy": 5.8, "heating to 298 K": -3.8}, "PBE0-D3(BJ)_entropy_at_298_K_J_per_mol_K": 57, "ωB97M-V_Gibbs_energy_at_1_bar_kJ_per_mol": {"298 K": -27, "500 K": -40, "700 K": -53}, "D3(BJ)_dispersion's_part_of_PBE0's_value_kJ_per_mol": 9.5}, "barrier": {"path": "One step, in the reactant's spin, in which one molecule of the co-reactant binds to the centre, and passes a hydrogen to the leaving ligand's donor atom. No other mechanism was searched, and one may be faster. Any complex of the two reactants isn't calculated here. Where a Lewis acid meets a base such as NH3 or H2O, the barrier from their complex can be higher by 100 kJ/mol or more.", "search": "It's the lowest found in 48 tries with the learned potential OrbMol-v2, refined in PBE0-D3(BJ). Only the potential's own saddle, which lies close by, was followed downhill to both sides.", "check_against_measurements": "This kind of step is unchecked, as the check had no such case. A check on 9 measured activation energies (of β-hydride elimination from alkyls of B, Al and Ga, and of the decay of SiH4, Si2H6 and GeH4) missed its marks, as only 5 gave a saddle in PBE0. With ωB97M-V added for such saddles, 9 of the same cases give one, and ωB97M-V is off by a mean of 10 kJ/mol (6.3%), and most on Si2H6, whose saddle lies under its products. Its changes between like molecules are 83% off, and too few are clear for a verdict.", "from_the_separate_reactants_to_the_saddle_without_tunnelling": {"enthalpy_at_298_K_kJ_per_mol": {"ωB97M-V": 62.2, "PBE0-D3(BJ)": 62.5, "r²SCAN-D4": 52.9, "ωB97M(2)": 68.5, "CCSD(T)": 72.4}, "agreement": "The 5 values agree on its sign. They span 20 kJ/mol, or 31% of ωB97M-V's.", "its_parts_kJ_per_mol": {"ωB97M-V electronic energy": 66.9, "spin–orbit shift": 0.0, "PBE0-D3(BJ) zero-point energy": 0.6, "heating to 298 K": -5.3}, "PBE0-D3(BJ)_entropy_at_298_K_J_per_mol_K": -142, "ωB97M-V_Gibbs_energy_at_1_bar_kJ_per_mol": {"298 K": 105, "500 K": 134, "700 K": 164}, "D3(BJ)_dispersion's_part_of_PBE0's_value_kJ_per_mol": -7.2}, "saddle_in_PBE0-D3(BJ)": {"imaginary_wavenumber_cm⁻¹": 876, "breaking": [{"bond": "F–H", "length_Å": 1.225, "order": 0.3}, {"bond": "B–O", "length_Å": 1.52, "order": 0.7}], "forming": [{"bond": "O–H", "length_Å": 1.134, "order": 0.47}, {"bond": "B–F", "length_Å": 1.805, "order": 0.34}], "moving_hydrogen's_intrinsic_charge_e": 0.44, "centre's_intrinsic_charge_e": 0.7, "atoms_Å": "B 0.000 0.000 0.000; C 3.731 0.629 0.367; C 2.508 -0.235 0.549; C 2.722 -1.670 0.134; O 1.459 0.318 -0.281; H 3.531 1.662 0.660; H 4.545 0.255 0.989; H 4.059 0.619 -0.674; H 2.161 -0.197 1.583; H 3.497 -2.124 0.753; H 1.806 -2.247 0.256; H 3.037 -1.723 -0.910; C -1.847 1.260 -2.513; C -0.687 0.305 -2.329; C -0.654 -0.783 -3.380; O -0.799 -0.318 -1.055; H -1.838 2.019 -1.731; H -2.792 0.714 -2.462; H -1.787 1.756 -3.484; H 0.250 0.870 -2.373; H -0.572 -0.351 -4.379; H 0.195 -1.448 -3.219; H -1.569 -1.377 -3.334; C -1.259 -2.069 2.716; C -1.469 -1.089 1.585; C -2.385 0.054 1.969; O -0.187 -0.587 1.217; H -0.818 -1.564 3.577; H -0.589 -2.875 2.409; H -2.209 -2.508 3.023; H -1.892 -1.612 0.721; H -3.370 -0.325 2.248; H -1.969 0.603 2.817; H -2.504 0.750 1.138; F -0.047 1.793 0.196; H 1.074 1.355 -0.031"}}, "rates": {"method": "Transition-state theory for this one path, with no tunnelling or recrossing, for a free precursor molecule in 100 Pa of the co-reactant. It's capped where the step or its reverse would outrun the collisions of hard spheres 5 Å across. Where the two bind by over about 90 kJ/mol, most of the precursor can be held as their complex, and reacts more slowly than this. It's the forward rate alone, in the high-pressure limit, so a small molecule at a reactor's pressure can be far slower, and a surface far faster. The rates aren't checked against measurements, and an error of 10 kJ/mol changes one 8-fold at 300 °C. The methods share their entropies, whose error can be tenfold too, and isn't in the spread.", "200 °C": {"log10_of_the_rate_per_s": {"ωB97M-V": -4.4, "PBE0-D3(BJ)": -4.4, "r²SCAN-D4": -3.3, "ωB97M(2)": -5.1, "CCSD(T)": -5.5}, "spread_across_methods_in_powers_of_ten": 2.2, "in_ωB97M-V": {"set_by": "the saddle", "ΔH_kJ_per_mol": 61, "log10_of_the_prefactor_of_exp(−ΔH/RT)_per_s": 2.4}}, "300 °C": {"log10_of_the_rate_per_s": {"ωB97M-V": -3.1, "PBE0-D3(BJ)": -3.2, "r²SCAN-D4": -2.3, "ωB97M(2)": -3.7, "CCSD(T)": -4.1}, "spread_across_methods_in_powers_of_ten": 1.8, "in_ωB97M-V": {"set_by": "the saddle", "ΔH_kJ_per_mol": 61, "log10_of_the_prefactor_of_exp(−ΔH/RT)_per_s": 2.4}}, "400 °C": {"log10_of_the_rate_per_s": {"ωB97M-V": -2.3, "PBE0-D3(BJ)": -2.3, "r²SCAN-D4": -1.5, "ωB97M(2)": -2.7, "CCSD(T)": -3.0}, "spread_across_methods_in_powers_of_ten": 1.5, "in_ωB97M-V": {"set_by": "the saddle", "ΔH_kJ_per_mol": 61, "log10_of_the_prefactor_of_exp(−ΔH/RT)_per_s": 2.5}}}, "species": [{"species": "B(OiPr)3", "name": "triisopropoxyborane", "formula": "C9H21BO3", "spin": "singlet", "starts_relaxed": {"by the learned potential": 48, "by DFT, until clearly higher": 2}, "in_PBE0-D3(BJ)": {"bonds_to_the_centre": [{"ligand": "OiPr", "count": 3, "distances_Å": {"B–O": 1.364}, "bond_order": 1.07, "relaxed_force_constant_N_per_m": 602, "ligand's_intrinsic_charge_e": -0.22}], "angles_degrees": {"O–B–O": [120]}, "centre's_charge_e": {"intrinsic": 0.66, "Bader": 2.38}, "dipole_moment_D": 0.06, "highest_filled_level_eV": -7.9, "orbital_gap_eV": 7.71, "zero_point_energy_kJ_per_mol": 793.7, "entropy_at_298_K_J_per_mol_K": 528, "strongest_harmonic_infrared_bands_[cm⁻¹,km/mol]": [[1161, 260], [1368, 554], [1408, 219], [1442, 819], [3134, 272]], "atoms_Å": "B 0.000 0.000 0.000; C -1.030 2.892 -0.796; C -1.024 1.575 -1.545; C -2.191 1.446 -2.498; O -1.111 0.496 -0.617; H -1.949 2.991 -0.215; H -0.971 3.730 -1.494; H -0.178 2.950 -0.119; H -0.085 1.484 -2.099; H -2.163 2.240 -3.246; H -2.164 0.485 -3.012; H -3.135 1.517 -1.953; C 2.590 0.746 1.672; C 2.407 0.031 0.349; C 3.565 0.257 -0.596; O 1.230 0.510 -0.296; H 1.737 0.562 2.327; H 3.491 0.394 2.177; H 2.683 1.822 1.509; H 2.290 -1.041 0.537; H 4.494 -0.112 -0.158; H 3.398 -0.262 -1.541; H 3.680 1.323 -0.805; C -1.173 -2.987 1.681; C -1.390 -1.555 1.251; C -2.018 -0.711 2.341; O -0.117 -1.017 0.901; H -0.516 -3.025 2.553; H -2.123 -3.457 1.943; H -0.711 -3.565 0.879; H -2.034 -1.531 0.367; H -1.377 -0.701 3.226; H -2.158 0.314 1.998; H -2.992 -1.113 2.626"}}, {"species": "HF", "name": "hydrogen fluoride", "formula": "HF", "smiles": "F", "spin": "singlet"}, {"species": "BF(OiPr)2", "name": "fluorodiisopropoxyborane", "formula": "C6H14BFO2", "spin": "singlet", "starts_relaxed": {"by the learned potential": 32, "by DFT, until clearly higher": 3}, "in_PBE0-D3(BJ)": {"bonds_to_the_centre": [{"ligand": "F", "count": 1, "distances_Å": {"B–F": 1.339}, "bond_order": 0.91, "relaxed_force_constant_N_per_m": 613, "ligand's_intrinsic_charge_e": -0.38}, {"ligand": "OiPr", "count": 2, "distances_Å": {"B–O": 1.355}, "bond_order": 1.1, "relaxed_force_constant_N_per_m": 632, "ligand's_intrinsic_charge_e": -0.21}], "angles_degrees": {"F–B–O": [117, 121], "O–B–O": [122]}, "centre's_charge_e": {"intrinsic": 0.79, "Bader": 2.41}, "dipole_moment_D": 2.19, "highest_filled_level_eV": -8.26, "orbital_gap_eV": 8.03, "zero_point_energy_kJ_per_mol": 540.4, "entropy_at_298_K_J_per_mol_K": 455, "strongest_harmonic_infrared_bands_[cm⁻¹,km/mol]": [[1156, 138], [1373, 196], [1411, 180], [1421, 199], [1478, 593]], "atoms_Å": "B 0.000 0.000 0.000; F 0.529 0.044 -1.229; C 1.404 -2.854 0.244; C -0.019 -2.434 -0.054; C -1.037 -3.430 0.448; O -0.291 -1.185 0.587; H 1.627 -3.812 -0.229; H 2.114 -2.116 -0.132; H 1.548 -2.960 1.322; H -0.136 -2.304 -1.134; H -0.942 -3.557 1.528; H -0.887 -4.401 -0.028; H -2.050 -3.091 0.230; C -1.534 2.542 2.047; C -0.777 1.239 1.930; C 0.343 1.122 2.942; O -0.235 1.180 0.608; H -1.989 2.629 3.035; H -2.322 2.599 1.296; H -0.858 3.386 1.901; H -1.467 0.400 2.059; H 1.059 1.935 2.807; H -0.054 1.175 3.957; H 0.866 0.171 2.830"}}, {"species": "iPrOH", "name": "isopropanol", "formula": "C3H8O", "smiles": "CC(C)O", "spin": "singlet"}], "run_times": ["search over shapes, conformers and spins, with the learned potential OrbMol-v2, 4 runs (2 to 34 atoms): 10 to 171 s each on 4 vCPUs (AMD EPYC).", "PBE0-D3(BJ) relaxations and vibrations, in the DFT code (34 atoms): 177 s on 16 vCPUs (AMD EPYC).", "single points in four functionals, with PBE0's charges and bond orders, in the DFT code, 2 runs (34 to 36 atoms): 129 to 215 s each on 16 vCPUs (AMD EPYC).", "PBE0-D3(BJ) relaxations and vibrations, in the DFT code, 2 runs (2 to 12 atoms): 4 to 21 s each on 4 vCPUs (AMD EPYC).", "single points in four functionals, with PBE0's charges and bond orders, in the DFT code, 2 runs (2 to 12 atoms): 9 to 40 s each on 4 vCPUs (AMD EPYC).", "PBE0-D3(BJ) relaxations and vibrations, in the DFT code (24 atoms): 208 s on 8 vCPUs (AMD EPYC).", "single points in four functionals, with PBE0's charges and bond orders, in the DFT code (24 atoms): 120 s on 8 vCPUs (AMD EPYC).", "CCSD(T) in a triple-zeta basis, and MP2 in a quadruple-zeta one, in the DFT code (34 atoms): 54 s on one H200.", "CCSD(T) in a triple-zeta basis, and MP2 in a quadruple-zeta one, in the DFT code (2 atoms): 3 s on 4 vCPUs (AMD EPYC).", "CCSD(T) in a triple-zeta basis, and MP2 in a quadruple-zeta one, in the DFT code (24 atoms): 548 s on 32 vCPUs (AMD EPYC).", "CCSD(T) in a triple-zeta basis, and MP2 in a quadruple-zeta one, in the DFT code (12 atoms): 17 s on 8 vCPUs (AMD EPYC).", "search for the saddle point, with the learned potential OrbMol-v2 (36 atoms): 842 s on 4 vCPUs (AMD EPYC).", "PBE0-D3(BJ) saddle search and vibrations, in the DFT code (36 atoms): 213 s on 16 vCPUs (AMD EPYC).", "CCSD(T) in a triple-zeta basis, and MP2 in a quadruple-zeta one, in the DFT code (36 atoms): 63 s on one H100."]}